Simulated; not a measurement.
{"material": "amorphous SiO₂/largely crystalline HfO₂ with an oxide layer of 50% Mg and 50% Y", "family": "dipole layers between amorphous silica and largely crystalline hafnia", "design": {"dopant": "Mg", "codopant": "Y", "share": 50}, "added_cations_1e14_per_cm2": {"Mg": 3.63, "Y": 3.63}, "method": "Learned potentials made this structure. NEP89 quenched the two films, and PET-MAD relaxed them, and then, with every mass set to 25 u, melted the middle of the stack at 5000 K, held it at 3200 K for 4.5 ps, cooled it to 1400 K in 9 ps and then to 100 K, and relaxed it. r²SCAN at 500 eV (PAW, Γ point, dipole correction) then relaxed it for up to 12 steps, towards 0.12 eV/Å. Atoms tagged 0 stayed where the potentials put them, and those tagged 2 moved as one body. The undoped stacks' and crystalline oxides' values were calculated beforehand in the DFT code, with the same PAW files. A threshold shift is the vacuum step of a blank, which is the same stack with a layer of HfO₂, less this stack's.", "check_against_measurements": "This method missed its check: for six elements, differences between mean shifts were 0.32 V off, where 0.25 was allowed and predicting no change gives 0.44. That supports a large change's direction, and not its size. The other quantities are unchecked. Measured with Y alone, in other stacks: −0.14 V for 0.1 nm of its oxide, and −0.22 V for 0.7 nm (Zheng et al., IEEE Transactions on Electron Devices, 2022).", "limits": "There is no silicon channel, gate metal or fixed charge, and the layer was put at the interface by hand. The potentials have no explicit long-range electrostatics. PET-MAD's energies favour large dipoles more than r²SCAN's do, so it probably exaggerates differences between layers. The slab's free faces can set its gap. The melt's height is fixed by an assumed volume for each oxide, which the added thickness mostly repeats.", "note": "This is one small glass. Its step scatters from glass to glass by 0.6 to 1.2 V, depending on the layer, so only the mean of many is a prediction. A state's shares are as the DFT code divides it among the atoms, and another division would give other shares.", "zero_of_the_shifts": "The blank only adds HfO₂ to HfO₂, which should shift nothing, yet its vacuum step lies 0.26 ± 0.05 V from that of the stack with no layer, for an unknown cause. So the zero of these shifts is unsure by about that much, and those from the blank were mostly more negative than the measured ones.", "threshold_shift_of_all_cells_V": {"mean": -0.422, "standard_error": 0.072, "cells": 128, "mean_from_the_stack_with_no_layer": -0.158}, "r2SCAN": {"vacuum_step_hafnia_less_silica_eV": -1.062, "slab_gap_eV": 4.202, "highest_filled_state_shares": {"Si": 0.01, "O": 0.92, "Hf": 0.04, "Y": 0.02, "Mg": 0.0}, "lowest_empty_state_shares": {"Si": 0.01, "O": 0.42, "Hf": 0.56, "Y": 0.01, "Mg": 0.01}, "threshold_shift_V": -0.871, "largest_force_left_eV_per_angstrom": 0.091, "dopants": {"Mg": {"effective_coordination_number": 3.71, "oxygen_bond_angstrom": 1.975, "share_of_its_oxygens_on_Si": 0.73, "share_of_its_oxygens_on_Hf": 0.09}, "Y": {"effective_coordination_number": 5.18, "oxygen_bond_angstrom": 2.267, "share_of_its_oxygens_on_Si": 0.39, "share_of_its_oxygens_on_Hf": 0.67}}, "Si_O_Si_bridges": 41, "oxygens_on_one_Si": 14, "O_O_bonds": 0}, "structure_from_the_learned_potentials": {"cell_angstrom": [10.5, 10.5, 29.0], "elements": "Si O O O O Si Si O O O Si O Si O O Si Si O Si Si O O O O O O O Si O O Si O O O O O O O Si O Si Si O O Si O Si O O O O Si O O O O Si O O O Si O O Si O O Si O O Si Si Si O Hf Hf O O O O O O O O Hf O Hf O O O O O Hf O Hf O Hf O O O O O Hf Hf O O Hf Hf O O O O O Hf Hf O O O O Hf Hf O O O O Hf Hf O O O O Hf Hf O O Hf Hf O Hf Hf O O O Hf O O Y O Y O Mg Mg Y O O O O O Y Mg O Mg O", "tags": "000001011011011100101010101100101100001101100101011011011110000110100100221222121111112221212121122121112212111222111122122112111222222112212211111111111111111111", "positions_angstrom": [[2.89, 8.423, 6.026], [7.888, 6.806, 6.374], [8.286, 2.009, 7.353], [9.665, 8.575, 5.878], [4.387, 8.602, 5.451], [9.038, 1.494, 12.896], [6.776, 9.222, 8.908], [4.227, 3.396, 10.113], [3.076, 2.468, 13.261], [8.072, 8.752, 8.044], [1.799, 7.575, 18.641], [9.229, 6.452, 10.934], [1.938, 3.24, 7.093], [7.87, 0.569, 12.297], [9.313, 8.004, 13.135], [9.019, 5.064, 10.08], [1.843, 8.073, 8.567], [3.144, 2.26, 6.614], [8.486, 6.965, 12.333], [1.388, 6.0, 6.568], [7.274, 10.486, 9.759], [4.971, 0.527, 5.861], [1.733, 7.536, 12.763], [1.742, 9.541, 5.669], [8.356, 5.518, 13.137], [8.966, 5.626, 8.563], [7.719, 4.423, 10.83], [7.547, 4.248, 12.446], [0.643, 9.047, 8.026], [0.4, 2.81, 6.789], [0.106, 2.195, 10.239], [2.182, 4.626, 6.33], [2.577, 9.931, 11.885], [7.148, 0.238, 15.113], [7.006, 9.18, 5.616], [5.868, 2.868, 6.305], [1.496, 6.551, 8.1], [10.315, 5.756, 6.27], [2.604, 8.381, 11.689], [6.176, 8.094, 9.905], [8.16, 8.385, 6.45], [6.725, 0.473, 11.21], [6.09, 1.925, 10.833], [10.125, 0.452, 6.398], [8.85, 5.644, 6.939], [1.737, 2.187, 10.637], [0.329, 9.528, 6.488], [2.132, 8.058, 10.131], [4.987, 1.571, 8.365], [10.064, 3.746, 10.114], [4.202, 7.732, 11.8], [9.874, 1.693, 7.37], [10.173, 1.502, 11.664], [5.694, 9.86, 11.762], [2.157, 7.042, 5.591], [6.821, 7.393, 12.289], [5.686, 8.262, 11.446], [2.466, 4.623, 11.325], [7.204, 5.167, 15.424], [5.635, 9.435, 7.781], [4.702, 1.822, 6.772], [6.578, 3.609, 8.667], [3.113, 8.473, 7.643], [3.337, 2.008, 14.822], [3.63, 5.286, 13.932], [1.97, 3.516, 8.678], [2.594, 3.545, 10.169], [10.328, 1.296, 8.855], [8.047, 4.34, 6.475], [5.524, 2.632, 9.484], [7.188, 3.207, 7.197], [5.518, 9.542, 6.168], [3.502, 2.2, 21.722], [0.001, 0.73, 23.115], [10.442, 4.623, 19.313], [6.997, 2.2, 21.726], [5.246, 4.687, 23.491], [5.252, 7.128, 23.542], [5.27, 8.73, 20.037], [5.253, 9.937, 23.488], [8.71, 8.781, 19.871], [8.674, 3.564, 19.892], [6.953, 7.348, 18.201], [3.763, 10.27, 19.357], [4.836, 5.52, 16.374], [6.922, 2.312, 19.253], [10.498, 4.728, 21.534], [10.496, 7.451, 21.729], [0.007, 9.979, 21.53], [10.418, 1.125, 17.501], [1.754, 9.934, 23.485], [4.959, 7.357, 17.376], [3.499, 4.728, 21.536], [3.554, 4.689, 19.456], [10.499, 2.202, 21.728], [6.997, 5.598, 19.474], [1.543, 0.645, 19.428], [3.5, 7.449, 21.732], [8.747, 4.687, 23.49], [9.001, 6.086, 19.037], [7.004, 7.447, 21.723], [1.798, 2.119, 17.896], [8.976, 7.741, 17.736], [1.655, 3.434, 19.818], [1.754, 1.876, 23.538], [3.502, 0.73, 23.113], [6.373, 3.585, 16.265], [8.746, 7.132, 23.549], [8.303, 2.933, 15.889], [0.843, 5.502, 14.536], [8.339, 0.857, 19.551], [3.506, 9.974, 21.531], [7.0, 5.981, 23.118], [8.748, 3.317, 22.017], [5.222, 3.506, 19.946], [2.437, 8.608, 19.702], [8.48, 9.711, 17.508], [9.594, 7.017, 16.039], [6.999, 0.732, 23.117], [8.749, 8.567, 22.014], [3.414, 0.976, 17.768], [1.747, 4.684, 23.49], [8.754, 9.94, 23.482], [4.98, 6.073, 19.174], [8.602, 0.956, 16.092], [1.749, 8.565, 22.014], [0.253, 4.18, 17.418], [3.146, 3.804, 17.794], [5.588, 0.798, 19.687], [5.247, 1.88, 23.544], [5.249, 3.319, 22.016], [5.253, 8.565, 22.015], [1.743, 7.126, 23.544], [7.0, 9.977, 21.533], [10.495, 5.98, 23.12], [6.9, 9.69, 19.311], [6.715, 1.664, 17.372], [1.75, 3.318, 22.014], [3.497, 5.979, 23.121], [2.148, 2.655, 15.754], [8.748, 1.88, 23.544], [7.001, 4.725, 21.535], [10.154, 10.412, 19.152], [2.832, 7.275, 17.395], [5.084, 9.432, 17.835], [9.45, 4.813, 15.538], [3.422, 0.417, 14.838], [5.226, 10.489, 15.933], [9.685, 1.049, 14.278], [4.146, 3.937, 12.563], [1.982, 5.643, 12.918], [2.648, 4.916, 15.924], [5.326, 8.079, 15.559], [6.011, 4.348, 12.844], [1.593, 6.07, 19.294], [8.429, 3.004, 12.982], [6.871, 4.197, 18.132], [5.599, 6.248, 14.354], [2.039, 1.098, 12.367], [4.808, 2.621, 15.338], [0.24, 7.433, 14.253], [0.384, 8.386, 18.29]]}, "structure_after_r2SCAN": {"cell_angstrom": [10.5, 10.5, 29.0], "elements": "Si O O O O Si Si O O O Si O Si O O Si Si O Si Si O O O O O O O Si O O Si O O O O O O O Si O Si Si O O Si O Si O O O O Si O O O O Si O O O Si O O Si O O Si O O Si Si Si O Hf Hf O O O O O O O O Hf O Hf O O O O O Hf O Hf O Hf O O O O O Hf Hf O O Hf Hf O O O O O Hf Hf O O O O Hf Hf O O O O Hf Hf O O O O Hf Hf O O Hf Hf O Hf Hf O O O Hf O O Y O Y O Mg Mg Y O O O O O Y Mg O Mg O", "tags": "000001011011011100101010101100101100001101100101011011011110000110100100221222121111112221212121122121112212111222111122122112111222222112212211111111111111111111", "positions_angstrom": [[2.89, 8.423, 6.026], [7.888, 6.806, 6.374], [8.286, 2.009, 7.353], [9.665, 8.575, 5.878], [4.387, 8.602, 5.451], [8.984, 1.529, 12.813], [6.776, 9.222, 8.908], [4.216, 3.427, 10.123], [3.062, 2.831, 13.052], [8.072, 8.752, 8.044], [1.616, 7.927, 18.377], [9.315, 6.461, 10.915], [1.938, 3.24, 7.093], [7.873, 0.514, 12.256], [9.31, 8.088, 13.038], [9.032, 5.08, 10.069], [1.843, 8.073, 8.567], [3.144, 2.26, 6.614], [8.531, 6.984, 12.283], [1.388, 6.0, 6.568], [7.255, 10.501, 9.733], [4.971, 0.527, 5.861], [1.77, 7.762, 12.742], [1.742, 9.541, 5.669], [8.434, 5.523, 13.078], [8.966, 5.626, 8.563], [7.663, 4.556, 10.78], [7.506, 4.324, 12.388], [0.643, 9.047, 8.026], [0.4, 2.81, 6.789], [0.11, 2.199, 10.241], [2.182, 4.626, 6.33], [2.807, 10.024, 11.636], [6.934, 0.537, 14.927], [7.006, 9.18, 5.616], [5.868, 2.868, 6.305], [1.496, 6.551, 8.1], [10.315, 5.756, 6.27], [2.69, 8.464, 11.618], [6.19, 8.067, 9.872], [8.16, 8.385, 6.45], [6.722, 0.486, 11.184], [6.079, 1.937, 10.827], [10.125, 0.452, 6.398], [8.85, 5.644, 6.939], [1.727, 2.248, 10.686], [0.329, 9.528, 6.488], [2.164, 8.021, 10.12], [4.987, 1.571, 8.365], [10.038, 3.749, 10.11], [4.255, 7.724, 11.796], [9.874, 1.693, 7.37], [10.105, 1.501, 11.606], [5.699, 9.856, 11.724], [2.157, 7.042, 5.591], [6.863, 7.4, 12.24], [5.727, 8.267, 11.403], [2.425, 4.809, 11.163], [7.08, 5.576, 15.311], [5.635, 9.435, 7.781], [4.702, 1.822, 6.772], [6.578, 3.609, 8.667], [3.113, 8.473, 7.643], [3.206, 2.387, 14.618], [3.526, 5.535, 13.76], [1.97, 3.516, 8.678], [2.568, 3.589, 10.164], [10.328, 1.296, 8.855], [8.047, 4.34, 6.475], [5.507, 2.646, 9.48], [7.188, 3.207, 7.197], [5.518, 9.542, 6.168], [3.339, 2.544, 21.463], [-0.162, 1.073, 22.856], [10.281, 4.966, 19.081], [6.834, 2.543, 21.467], [5.083, 5.031, 23.232], [5.089, 7.472, 23.283], [5.111, 9.071, 19.767], [5.09, 10.28, 23.229], [8.545, 9.101, 19.621], [8.534, 3.885, 19.646], [6.768, 7.666, 17.937], [3.605, 10.623, 19.093], [4.67, 5.863, 16.195], [6.791, 2.662, 19.039], [10.335, 5.071, 21.275], [10.333, 7.795, 21.47], [-0.156, 10.322, 21.271], [10.23, 1.431, 17.296], [1.591, 10.278, 23.226], [4.772, 7.709, 17.17], [3.336, 5.072, 21.277], [3.402, 4.992, 19.209], [10.336, 2.546, 21.469], [6.803, 5.954, 19.226], [1.383, 1.014, 19.206], [3.336, 7.792, 21.473], [8.584, 5.031, 23.231], [8.822, 6.406, 18.79], [6.841, 7.791, 21.464], [1.591, 2.443, 17.649], [8.804, 8.07, 17.532], [1.505, 3.797, 19.582], [1.59, 2.219, 23.279], [3.339, 1.073, 22.854], [6.272, 3.915, 16.036], [8.582, 7.475, 23.29], [8.142, 3.254, 15.578], [0.743, 5.754, 14.392], [8.186, 1.184, 19.327], [3.342, 10.317, 21.272], [6.837, 6.325, 22.86], [8.585, 3.661, 21.758], [5.068, 3.854, 19.69], [2.302, 8.947, 19.419], [8.247, 10.02, 17.286], [9.554, 7.329, 15.902], [6.835, 1.075, 22.858], [8.586, 8.911, 21.755], [3.193, 1.251, 17.455], [1.584, 5.027, 23.231], [8.59, 10.284, 23.223], [4.79, 6.417, 18.938], [8.383, 1.253, 15.936], [1.586, 8.908, 21.755], [0.114, 4.409, 17.22], [3.001, 4.09, 17.566], [5.422, 1.151, 19.412], [5.084, 2.224, 23.285], [5.086, 3.663, 21.758], [5.089, 8.909, 21.756], [1.58, 7.47, 23.285], [6.837, 10.321, 21.274], [10.332, 6.323, 22.861], [6.738, 10.048, 19.048], [6.637, 2.027, 17.165], [1.587, 3.661, 21.755], [3.334, 6.323, 22.862], [1.991, 2.998, 15.511], [8.584, 2.224, 23.285], [6.838, 5.069, 21.276], [10.005, 10.742, 18.955], [2.629, 7.617, 17.117], [4.911, 9.777, 17.57], [9.324, 5.134, 15.375], [3.165, 0.773, 14.438], [4.986, 10.766, 15.637], [9.584, 1.169, 14.24], [4.134, 4.262, 12.366], [1.85, 5.813, 12.75], [2.513, 5.259, 15.744], [5.082, 8.412, 15.32], [5.988, 4.511, 12.827], [1.385, 6.431, 19.02], [8.296, 2.997, 12.799], [6.722, 4.534, 17.904], [5.433, 6.561, 14.196], [2.394, 1.099, 12.467], [4.676, 2.843, 15.216], [0.256, 7.698, 14.183], [0.21, 8.763, 18.068]]}, "run_times": ["melt and quench of 2 cells with the learned potential PET-MAD, 64 runs (162 atoms): 3,751 to 5,517 s each on 4 vCPUs (AMD EPYC).", "r²SCAN relaxation, 128 runs (162 atoms): 134 to 1,151 s each on 16 vCPUs (AMD EPYC, Intel Xeon).", "HSE06 single point, 4 runs (162 atoms): 426 to 586 s each on 16 vCPUs (AMD EPYC)."]}